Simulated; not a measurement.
{"formula": "Ni3Sn4", "space_group": "C2/m", "property": "relaxed structure and ground state", "method": {"name": "HSEsol", "program": "dft", "in_general": "The crystal is relaxed with density functional theory in a plane-wave PAW code, using HSEsol, a hybrid of PBEsol with a quarter of exact exchange at short range, with spin. DFT starts from a learned potential's guess (PET-MAD or PET-OMat) where that lies near the starting structure, and from the starting structure too where the guess goes far. A few collinear magnetic orders are tried wherever a moment survives, and the relaxation keeps the starting symmetry unless such an order lowers it. All this is at 0 K, for perfectly ordered crystals, without zero-point energy, spin–orbit coupling, a Hubbard U or long-range dispersion forces. Here r²SCAN relaxes each crystal first and searches its magnetic orders. HSEsol then relaxes it again on a coarser k-mesh, and its energy is corrected to the usual mesh by the change that r²SCAN shows between the two. In HSE06, where we tested it, that leaves an error of about 2 meV per atom in an insulator, and up to 20 in a metal. Where both functionals give a crystal no moments and a gap of over 0.15 eV, and r²SCAN shows that the coarser mesh displaces its structure, that is corrected in the same way.", "caveats": ["Elemental Ni's magnetic order and energy are in doubt, since its d orbitals have several states. In our tests in HSE06, a ferromagnet of lower symmetry lay 0.05 eV per atom below the cubic one that was compared.", "HSEsol keeps HSE06's screening length, which HSE06's authors chose partly by its agreement with 13 solids' measured band gaps."]}, "notes": ["HSEsol began from r²SCAN's result, and ran on a coarser k-mesh. Its energy is corrected to the usual mesh by the change that r²SCAN shows between the two, which in a metal leaves it uncertain by 5 to 20 meV per atom.", "Elemental Ni's magnetic order and energy are in doubt, since its d orbitals have several states. In our tests in HSE06, a ferromagnet of lower symmetry lay 0.05 eV per atom below the cubic one that was compared."], "structure": {"cell": {"a": 12.105, "b": 3.932, "c": 5.183, "beta": 104.84}, "sites": [["Ni", "2a", 0, 0, 0], ["Ni", "4i", 0.2149, 0, 0.3355], ["Sn", "4i", 0.1713, 0, 0.8132], ["Sn", "4i", 0.4277, 0, 0.6862]], "relaxed_in": "HSEsol", "starting_structure": "a measured one from the Crystallography Open Database", "before_relaxation": {"space_group": "C2/m", "cell": {"a": 12.214, "b": 4.06, "c": 5.219, "beta": 105}, "sites": [["Ni", "2a", 0, 0, 0], ["Ni", "4i", 0.2147, 0, 0.3369], ["Sn", "4i", 0.1718, 0, 0.8123], ["Sn", "4i", 0.4286, 0, 0.6864]]}}, "values": {"volume_Å3_per_atom": 17.03, "density_g_per_cm3": 9.07, "formation_energy_eV_per_atom": -0.316, "band_gap_eV": 0.0, "magnetic_order": "none"}, "measured": ["Measured at an unlisted temperature: a = 12.214 Å, b = 4.060 Å, c = 5.219 Å and β = 105.00° (Jeitschko and Jaberg, Acta Crystallographica B 38, 598, 1982; COD 2106093). The relaxed volume is 4.6% smaller. In the measured cell, the relaxed fractional coordinates put every atom within 0.02 Å of its measured place."], "notes_on_the_results": {"notes": ["Relaxed Ni₃Sn₄: space group C2/m, 7 atoms in the primitive cell, 17.03 Å³ per atom, 9.07 g/cm³", "Neighbours: Ni1 has 6 Sn (2 at 2.50 and 4 at 2.56 Å) and 2 Ni at 2.73 Å. Ni2 has 3 Ni (2 at 2.60 and 1 at 2.73 Å) and 7 Sn at 2.60 to 2.75 Å. Sn1 has 5 Ni at 2.50 to 2.66 Å and 4 Sn (2 at 3.06 and 2 at 3.23 Å). Sn2 has 5 Ni (2 at 2.56, 2 at 2.60 and 1 at 2.75 Å) and 5 Sn at 2.92 to 3.33 Å.", "Formation energy: −0.316 eV per atom, from ferromagnetic fcc Ni (space group Fm-3m) and grey Sn (space group Fd-3m).", "Magnetism: no moments. No lower state with moments came from a search in r²SCAN, or from a start with high spins in HSEsol.", "r²SCAN had relaxed the crystal to 17.74 Å³ per atom.", "Band gap (HSEsol): none, so it is a metal."]}, "run_times": {"this_calculation": ["r²SCAN single point, 5 runs (7 atoms): from 8 s (100 k-points) to 36 s (280 k-points, spin-polarised, light settings) on 4 vCPUs (Intel Xeon), summing to 2.0 min.", "r²SCAN single point, 2 runs (7 atoms): 6 s (768 k-points) and 9 s (800 k-points) on 16 vCPUs (AMD EPYC).", "r²SCAN relaxation (7 atoms, 315 k-points, 5 steps): 7 s on 16 vCPUs (AMD EPYC).", "HSEsol single point, 3 runs (7 atoms, 100 k-points): from 43 s to 86 s (spin-polarised) on 16 vCPUs (AMD EPYC), summing to 3.5 min.", "HSEsol relaxation (7 atoms, 100 k-points, 8 steps): 4.3 min on 16 vCPUs (AMD EPYC).", "Together these used 2.3 vCPU-hours."]}}